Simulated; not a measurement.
{"formula": "SrPbTe2", "space_group": "P4/mmm", "property": "relaxed structure and formation energy", "method": {"name": "r²SCAN+rVV10", "program": "dft"}, "notes": ["A learned potential took the relaxation's first steps, and DFT finished it. No distortion of lower symmetry was looked for, except any that an order of spins or orbitals brings, so the crystal may be unstable against one.", "The values with spin–orbit coupling rest on a further run, with no atom moved. All the others leave it out. In our tests on four compounds of Pb, formation energies lay 0.12 eV per atom below measured enthalpies on average without the coupling, and 0.03 below with it.", "The hull is built from a list of measured and predicted phases of these elements, in the same method. Most of those were relaxed by a learned potential and then loosely by DFT, which in a few left the potential's cell as it was.", "Without spin–orbit coupling, which lowers free atoms of Tl, Pb, Bi and Po, the cohesive energy is too high.", "A label such as Te1 counts that element's sites, in the structure's order.", "The formation energy is relative to fcc Sr (ferromagnetic in r²SCAN+rVV10, unlike the real metal; the moments lower that metal by about 8 meV per Sr atom), fcc Pb and trigonal Te.", "Our list of phases has no other structure of this formula, so none was compared.", "Without spin–orbit coupling, the gap in r²SCAN+rVV10 of a compound of Pb, Bi or Po can be far wider than the real one, as it is in PbTe and Bi₂Te₃.", "With spin–orbit coupling a gap in r²SCAN+rVV10 is usually too narrow, so it needn't be nearer the real one than the gap without."], "values": {"formation_energy_eV_per_atom": -1.256, "energy_above_hull_meV_per_atom": 8, "cohesive_energy_eV_per_atom": 3.77, "band_gap_eV": 1.4, "gap_is_direct": true, "least_direct_gap_eV": 1.4, "density_g_per_cm3": 6.4, "volume_Å3_per_atom": 35.66, "magnetic_order": "none", "formation_energy_with_spin_orbit_eV_per_atom": -1.205, "band_gap_with_spin_orbit_eV": 0.42, "least_direct_gap_with_spin_orbit_eV": 0.42, "dimensions_of_bonding": 3, "is_polar": false, "nearest_neighbours_Å": {"Pb–Te": 3.29, "Sr–Te": 3.29}, "neighbours": {"Sr": "6 Te at 3.29 Å [SrTe₆ octahedron]", "Pb": "6 Te at 3.29 Å [PbTe₆ octahedron]", "Te1": "4 Pb at 3.29 Å and 2 Sr at 3.29 Å", "Te2": "4 Sr at 3.29 Å and 2 Pb at 3.29 Å"}, "lowest_mixture_of_other_formulas": [{"formula": "PbTe", "space_group": "Fm-3m", "share_of_atoms": 0.5, "formation_energy_eV_per_atom": -0.489, "structure_is_from": "the Materials Project"}, {"formula": "SrTe", "space_group": "Fm-3m", "share_of_atoms": 0.5, "formation_energy_eV_per_atom": -2.04, "structure_is_from": "the Materials Project"}], "energy_above_that_mixture_meV_per_atom": 8}, "structure": {"cell": {"a": 4.653, "c": 6.588}, "sites": [["Sr", "1a", 0, 0, 0], ["Pb", "1d", 0.5, 0.5, 0.5], ["Te", "1b", 0, 0, 0.5], ["Te", "1c", 0.5, 0.5, 0]], "relaxed_in": "r²SCAN+rVV10", "before_relaxation": {"source": "a calculated one from the Open Quantum Materials Database", "space_group": "P4/mmm", "cell": {"a": 4.688, "c": 6.642}, "sites": [["Sr", "1a", 0, 0, 0], ["Pb", "1d", 0.5, 0.5, 0.5], ["Te", "1b", 0, 0, 0.5], ["Te", "1c", 0.5, 0.5, 0]]}}, "notes_on_the_results": {"notes": ["Through its 6 Te, Sr shares edges with 4 Sr and 8 Pb, and corners with 6 Sr (Sr–Te–Sr 180°). Through its 6 Te, Pb shares edges with 8 Sr and 4 Pb, and corners with 6 Pb (Pb–Te–Pb 180°).", "The relaxed crystal is itself among the listed phases, one from OQMD.", "No moments survive from a start with parallel spins.", "The band gap is direct, at R."], "on_the_method": {"known_error": "On compounds with a large volume per atom in our tests, it missed measured formation enthalpies by 0.06 eV per atom and volumes by 1.7% on average. Its competing phases and elements may have used any of our builds. Put on one zero, their energies agreed within 0.13 meV per atom in nine of ten, but about one magnetic run in fifty ended in another state."}}, "run_times": {"relaxation_and_ground_state": ["The learned potential PET-MAD, first guess at the structure, which DFT may not use (4 atoms): 12 s on 4 vCPUs (Intel Xeon).", "r²SCAN+rVV10 single point, 2 runs (4 atoms): 4 s (64 k-points, spin-polarised) and 4 s (36 k-points) on 4 vCPUs (AMD EPYC).", "r²SCAN+rVV10 relaxation, 2 runs (4 atoms): 9 s (256 k-points, 4 steps) and 14 s (64 k-points, 5 steps) on 4 vCPUs (Intel Xeon).", "r²SCAN+rVV10 single point with band energies, 2 runs (4 atoms, 64 k-points): 7 s (bands at 32 k-points) and 13 s (bands at 66 k-points) on 4 vCPUs (Intel Xeon).", "r²SCAN+rVV10+SOC single point with band energies (4 atoms, 36 k-points, bands at 9 k-points): 10 s on 4 vCPUs (Intel Xeon).", "r²SCAN+rVV10+SOC single point with band energies (4 atoms, 36 k-points, with a search for the band edges over many further k-points): 7 s on 16 vCPUs (Intel Xeon).", "Together these used 6.7 vCPU-minutes."]}}